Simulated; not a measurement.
{"formula": "Ba2ThCd2Sb4", "space_group": "C2/m", "property": "refractive index and optical absorption", "method": {"name": "r²SCAN+rVV10 by independent particles, moved to HSE06's gap, without excitons, local fields, phonons or spin–orbit coupling", "program": "dft", "known_error": "In our test on PbTe, whose gap spin–orbit coupling nearly closes, this method falsely made it a solar cell of 28% efficiency."}, "notes": ["If p, d or f levels of Sb form a band edge, spin–orbit coupling mixes them, which can brighten a weak or forbidden transition, though not one that parity forbids, and can shrink the spread between polarisations."], "caution": "Some of these results are doubtful; see the notes after them.", "values": {"refractive_index_at_long_wavelengths": 3.84, "electronic_permittivity": 14.7, "refractive_index_at_589_nm": 4.32, "refractive_index_at_589_nm_by_polarisation": {"at 33° from c": 3.86, "at 53° from a": 4.22, "along b": 4.84}, "birefringence_at_long_wavelengths": 0.199, "birefringence_at_589_nm": 0.984, "abbe_number": null, "onset_of_direct_absorption_at_1_per_μm_eV": 0.58, "onset_above_band_gap_eV": 0.31, "onset_of_direct_absorption_at_10_per_μm_eV": 1.46, "direct_absorption_at_589_nm_per_μm": 27, "efficiency_of_an_ideal_solar_cell_0.5_μm_thick_by_direct_absorption_percent": 3.5}, "structure": {"cell": {"a": 16.736, "b": 4.588, "c": 8.314, "beta": 110.35}, "sites": [["Ba", "4i", 0.1301, 0, 0.5754], ["Th", "2a", 0, 0, 0], ["Cd", "4i", 0.3235, 0, 0.0091], ["Sb", "4i", 0.2044, 0, 0.212], ["Sb", "4i", 0.4903, 0, 0.2574]], "relaxed_in": "r²SCAN+rVV10", "starting_structure": "a calculated one from the Alexandria database"}, "ground_state": {"method": "r²SCAN+rVV10", "program": "dft", "energy_above_hull_meV_per_atom": 0, "magnetic_order": "none"}, "notes_on_the_results": {"notes": ["Spin–orbit coupling takes much of HSE06's least direct gap, so this spectrum, which lacks it, may be far from the real one.", "Every transition is moved up by 0.05 eV, which makes the least direct gap 0.44 eV, as in HSE06. The band gap in HSE06 is 0.27 eV, and without phonons nothing is absorbed between the two.", "The transition across r²SCAN+rVV10's least direct gap, at Γ, is weak: its Kane energy 2|p|²/m is 0.27 eV, as a mean over polarisations. The first transition at that point whose mean Kane energy is 1 eV or more lies 1.01 eV higher.", "Some polarisation reaches 1 per μm at 0.54 eV, and at 1.03 eV all of them do, a spread of 0.49 eV. The first polarisation lies perpendicular to the ab plane and the last nearly perpendicular to the bc plane, 77° apart.", "Up to 7 eV, the mean ε₂, smoothed by 0.1 eV, has peaks of 2.9 at 0.8 eV and 18 at 2.6 eV.", "Light of 589 nm lies above the direct gap, so the index there is the real part of a complex one, which we haven't tested and which can change fast with the wavelength. The mean index doesn't rise from 656 nm to 486, where it is 4.38 and 4.08, so it has no Abbe number.", "Sunlight (AM1.5G) offers 69.0 mA/cm² above the band gap of 0.27 eV, of which a film 500 nm thick on a mirror, with no reflection at its front, absorbs 63.3 by direct transitions. With only the radiative loss of a perfect absorber with that gap, a film's efficiency would be 3.5%.", "Spin–orbit coupling, which is left out, narrows the least direct gap by 0.19 eV, and may move the onsets by as much. A solar cell's efficiency could be far from this one.", "The onsets share the error of HSE06's gap. In our tests on 27 semiconductors to which it gave under 1 eV, HSE06 missed the measured gap by 0.2 eV on average.", "The remaining notes are on the crystal's structure and ground state.", "In r²SCAN+rVV10, a gap as narrow as this crystal's is often half the real one, or less."]}, "run_times": {"this_property": ["HSE06 single point with band energies, 2 runs (9 atoms, 72 k-points, bands at 5 k-points): 30 to 63 s each on 16 vCPUs.", "r²SCAN+rVV10 single point with independent-particle optics (9 atoms, 135 k-points, 140 bands, k·p interpolation between the k-points): 2.2 min on 4 vCPUs (Intel Xeon).", "r²SCAN+rVV10 single point with independent-particle optics (9 atoms, 135 k-points, 1 k-point for the optics, 35 empty bands): 71 s on 4 vCPUs (Intel Xeon).", "Together these used 38 vCPU-minutes."]}}